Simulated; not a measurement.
{"formula": "K(O2)F2", "space_group": "C2/m", "property": "electric field gradients and quadrupole couplings", "method": {"name": "r²SCAN+rVV10", "program": "dft", "known_error": "In our tests on 74 crystals, none a known magnet or with a U, 83 quadrupole couplings lay typically 10% from the measured ones, but small ones can be far off, and in four salts with nearly degenerate d orbitals Fe's Mössbauer splittings were mostly 1.6 to 3 times too large."}, "notes": ["The gradients are for atoms at rest. Vzz is the tensor's principal value of largest size. A coupling is the size of eQVzz/h, for the isotope's tabulated quadrupole moment Q (Stone, IAEA, INDC(NDS)-0833, 2021).", "The gradients are those of the magnetic state, whose order, uneven filling of the orbitals or slight distortion can give a site a gradient or an asymmetry that the structure's symmetry forbids. Where it makes a site's atoms differ, the largest is given. An NQR line leaves out the hyperfine field of that order, which would split it.", "The remaining notes are on the crystal's structure and ground state.", "Where the moments lie on non-metals, the gap in r²SCAN+rVV10 can be far narrower than a hybrid functional's.", "r²SCAN+rVV10 can choose the wrong magnetic order, or give one to a crystal that really has none."], "structure": {"cell": {"a": 6.445, "b": 4.005, "c": 6.297, "beta": 79.12}, "sites": [["K", "2a", 0, 0, 0], ["O", "4i", 0.409, 0, 0.507], ["F", "4i", 0.302, 0, 0.2189]], "relaxed_in": "r²SCAN+rVV10", "starting_structure": "a calculated one from the Alexandria database"}, "values": {"sites": {"K": {"Vzz_1e21_V_per_m2": -1.2, "asymmetry": 0.45, "Vzz_axis": "along b", "isotope": "39K", "quadrupole_coupling_size_MHz": 1.74, "highest_NQR_line_MHz": 0.901}, "O": {"Vzz_1e21_V_per_m2": -13.8, "asymmetry": 0.57, "isotope": "17O", "quadrupole_coupling_size_MHz": 8.54, "highest_NQR_line_MHz": 2.43}, "F": {"Vzz_1e21_V_per_m2": 11.6, "asymmetry": 0.08}}}, "ground_state": {"method": "r²SCAN+rVV10", "program": "dft", "energy_above_hull_meV_per_atom": 54, "magnetic_order": "antiferromagnetic"}, "run_times": {"this_property": ["r²SCAN+rVV10 single point with electric field gradients (10 atoms, 240 k-points, spin-polarised): 7 s on 16 vCPUs (AMD EPYC)."]}}